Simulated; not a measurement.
{"formula": "PrCuS2", "space_group": "P2_1/c", "property": "band gap", "method": {"name": "HSE06, without phonons or spin–orbit coupling", "program": "our DFT code", "known_error": "In our tests on 80 compounds of Cu or Ag, HSE06 missed the measured gap by 0.35 eV on average, and was usually too narrow."}, "notes": ["Real 4f levels can lie within the gap, and absorb light below it.", "The remaining notes are on the crystal's structure and ground state.", "Pr is calculated as trivalent, with its 4f electrons held in the core, so their moment and levels are left out. Its PAW file is pslibrary's, regenerated with an added f projector that was set by agreement with VASP."], "structure": {"cell": {"a": 6.564, "b": 7.242, "c": 6.899, "beta": 97.8}, "sites": [["Pr", "4e", 0.1906, 0.052, 0.3013], ["Cu", "4e", 0.4243, 0.66, 0.4468], ["S", "4e", 0.0886, 0.7253, 0.4983], ["S", "4e", 0.4136, 0.1157, 0.725]], "relaxed_in": "r²SCAN", "starting_structure": "a measured one from the Crystallography Open Database"}, "values": {"band_gap_eV": 2.05, "gap_type": "direct", "valence_top_at": "Γ", "conduction_bottom_at": "Γ", "least_direct_gap_eV": 2.05}, "ground_state": {"method": "r²SCAN", "program": "our DFT code", "energy_above_hull_meV_per_atom": 0, "band_gap_eV": 1.36, "magnetic_order_without_4f_moments": "none"}, "run_times": {"this_property": ["Our DFT code, HSE06 single point with band energies (16 atoms, 54 k-points, bands at 4 k-points): 4.3 min on 16 vCPUs (AMD EPYC)."]}}